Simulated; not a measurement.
{"formula": "TlMnCl3", "space_group": "Pm-3m", "property": "the elastic constants, and the bulk, shear and Young's moduli", "method": {"name": "small strains, starting from the crystal as relaxed in vdW-DF2", "program": "VASP 6.6.1", "run_in": "vdW-DF2", "as_run": ["VASP strained the relaxed crystal, in vdW-DF2."], "in_general": "The cell is strained slightly along each independent direction, its atoms are relaxed, and the elastic constants are read from the stresses, in the ground state's own method and magnetic order. The moduli are Hill's means for a dense polycrystal at 0 K. They say how a perfect crystal gives at first, and nothing of when it yields or breaks. Our DFT code, VASP or ABINIT gives the forces and stresses, and our own scripts fit the constants to them. Outside our DFT code they also relax the atoms, and they correct VASP's stress for its cutoff."}, "notes": ["VASP strained the relaxed crystal, in vdW-DF2."], "structure": {"cell": {"a": 5.128}, "sites": [["Tl", "1a", 0, 0, 0], ["Mn", "1b", 0.5, 0.5, 0.5], ["Cl", "3c", 0, 0.5, 0.5]], "relaxed_in": "vdW-DF2", "starting_structure": "a calculated one from the Materials Project"}, "values": {"bulk_modulus_in_GPa": 34, "shear_modulus_in_GPa": 15, "Young's_modulus_in_GPa": 40}, "notes_on_the_results": {"notes": ["Elastic constants in GPa (atoms relaxed under strains of about 1%): C₁₁ = 53.8, C₁₂ = 24.4, C₄₄ = 16.0.", "A polycrystal, by Hill's mean: bulk modulus 34.2 GPa, shear modulus 15.5 GPa, Young's modulus 40.3 GPa, Poisson's ratio 0.30."]}, "run_times": {"this_calculation": ["The learned potential PET-OMat, finite-difference Hessian to precondition DFT's relaxation, 3 runs (10 atoms): 1 s each on 4 vCPUs (AMD EPYC), summing to 3 s.", "VASP, vdW-DF2 relaxation in a fixed cell for the elastic constants, 3 runs (10 atoms, 4×4×4 k-mesh, spin-polarised, 1 step): 1.8 to 4.0 min each on 16 vCPUs (AMD EPYC), summing to 8.6 min.", "Together these used 2.3 vCPU-hours."]}}